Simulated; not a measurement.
{"formula": "Sr2CaPd4Zn3", "space_group": "P-4m2", "property": "optical response and colour of a metal", "method": {"name": "r²SCAN", "program": "dft", "known_error": "In our tests on 21 metals, its reflectance near 633 nm missed the measured one by 4 percentage points in the median, but by 19 to 28 in copper, TiN and AuAl₂, and in an earlier test by 38 in VN."}, "notes": ["The spectrum is that of independent particles, without local fields or spin–orbit coupling. The free electrons' damping isn't calculated, but taken as 0.1 eV. The transitions between bands are smeared by 0.1 eV, and their lifetimes, which would smooth peaks and dips, are left out.", "A reflectance is a flat surface's at normal incidence, and the colour is that of its mirror reflection in daylight. They and ε are means over polarisations. The film is free-standing and has that mean ε, and the sunlight is AM1.5G. The sphere is far smaller than the wavelength, and a value for a range is a mean over photon energy.", "The lowest plasmon is taken as the first energy at which ε₁ rises through zero with an ε₂ under 2, or under 5 if that zero is sharp. The strongest peak of energy loss can lie far higher."], "structure": {"cell": {"a": 4.353, "c": 11.218}, "sites": [["Sr", "2g", 0, 0.5, 0.2745], ["Ca", "1a", 0, 0, 0], ["Pd", "1c", 0.5, 0.5, 0.5], ["Pd", "1d", 0, 0, 0.5], ["Pd", "2g", 0, 0.5, 0.8448], ["Zn", "1b", 0.5, 0.5, 0], ["Zn", "2g", 0, 0.5, 0.6172]], "relaxed_in": "r²SCAN", "starting_structure": "a calculated one from the Alexandria database"}, "values": {"unscreened_plasma_energy_of_free_electrons_eV": 3.8, "least_unscreened_plasma_energy_over_polarisations_eV": 3.63, "polarisation_of_plasmon_and_onset": "along c", "lowest_plasmon_eV": 6.79, "interband_onset_eV": null, "reflectance_percent": {"450 nm": 46, "550 nm": 59, "633 nm": 64, "650 nm": 65}, "permittivity_at_633_nm": {"ε1": -8.6, "ε2": 12}, "interband_ε2": {"0.5 eV": 65, "0.75 eV": 62, "1 eV": 29, "1.25 eV": 19, "1.5 eV": 20, "2 eV": 11, "3 eV": 7.7, "5 eV": 3.9}, "plasmonic_quality_−ε1/ε2_at_633_nm": 0.7, "colour_CIELAB": {"L*": 81, "a*": -1, "b*": 11, "C*": 11}, "sunlight_absorbed_by_an_opaque_piece_percent": 37, "daylight_through_a_10_nm_film_percent": 38, "width_of_hyperbolic_range_eV": 0.0, "absorption_of_a_small_sphere_in_water_um2_per_um3": {"400 to 700 nm": 29, "700 to 1350 nm": 5.6}, "mean_interband_ε2_from_800_to_2500_nm": 38}, "ground_state": {"method": "r²SCAN", "program": "dft", "energy_above_hull_meV_per_atom": 55, "magnetic_order": "none"}, "notes_on_the_results": {"notes": ["The free electrons' plasma energy is 3.80 eV (3.6 across c and 4.1 along c). The plasmon is given for light polarised along c, where the crystal conducts best. That polarisation's ε₁ first rises through zero at 0.49 eV, but with an ε₂ of 75 that is too damped to count as a plasmon. The lowest zero that is sharp, or has little loss, is the plasmon at 6.79 eV. By axis, the lowest plasmons are: none under 8 eV (a zero at 1.36 eV is too damped) across c and 6.79 eV (a zero at 0.49 eV is too damped) along c.", "For light polarised along c, the ε₂ of the transitions between bands is already over 1 at 0.3 eV, the lowest energy that is looked at, so no onset is given. A clear window, in which it stays under 1 just above the plasmon, is looked for only where the plasmon lies under 5 eV.", "At 633 nm, depending on the polarisation, it reflects 61% across c and 70% along c, a contrast of 9 points.", "The absorption of a small sphere of it in water has no strong, clear peak between 0.5 and 5 eV, but rises to 108 μm² per μm³ by 5 eV. The sphere's plasmon needs ε₁ near −3.5 and a small ε₂.", "From 0.50 eV to 0.65 eV, ε₁ is negative for one polarisation and positive for another, and that is the widest of several such stretches. But to count as hyperbolic it has to be larger in size than ε₂ in both, and no such range is 0.05 eV wide. Within that stretch it comes nearest at 0.56 eV, where ε is −28 + 70i across c and 19 + 93i along c."]}, "run_times": {"this_property": ["r²SCAN single point with independent-particle optics (10 atoms, 294 k-points, 147-point k-mesh for the optics, 167 bands, k·p interpolation between the k-points): 1.7 min on 4 vCPUs (AMD EPYC)."]}}